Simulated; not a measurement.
{"material": "amorphous La₀.₇Ca₀.₃O₁.₃₅ on 4H-SiC", "family": "amorphous insulators on GaN and silicon carbide", "design": {"channel": "4H-SiC", "host": "La", "guest": "Ca", "share": 0.3, "nitrogen": 0}, "what": "one periodic stack of partly crystallised La₀.₇Ca₀.₃O₁.₃₅ and 4H-SiC(0001), with two interfaces", "formula": "Ca11La26C120H24O62Si120", "method": "Quenched from the melt with the learned potential PET-MAD, and partly relaxed in r²SCAN with the channel's inner planes held. The barriers use this stack's line-up, HSE06 edges for the channel, and dielectric-dependent PBE0 edges for the vibrating glass. The channel is two mirrored halves, whose backs are capped with hydrogen and face each other across a gap.", "check_against_measurements": {"summary": "Barriers for holes were compared with 18 photoemission values from three groups, mostly of simple oxides on GaN. A change of insulator within one group's values was 0.63 eV off, against 1.03 eV for predicting no change, but among the metal oxides alone it was hardly better than predicting no change. Barriers for electrons failed the same check (1.6 eV off, no better than no change), and oxynitrides, the interface's own dipole and the other properties are unchecked.", "properties": {"barrier for holes": {"bar": "missed, with an error in a change of 0.63 eV, where 0.5 was allowed and predicting no change gives 1.03", "least_change_taken_as_resolved": "0.65 eV"}}, "failed": {"barrier for electrons": "an error in a change of 1.63 eV, against a bar of 0.50 and 1.60 for predicting no change"}}, "known_limit": "Against 12 measured cases on GaN and SiC, ten of this method's conduction edges were within about 0.8 eV, as often high as low. MgO's was about 3 eV too low, and that of an oxide of Al and Ti 1.5 eV too high. So a change in the barrier for electrons between insulators was no better than predicting none.", "caveats": ["By our own rule, a cell is partly crystallised if its cations' strongest Bragg peak is over half a perfect crystal's. Glassy ones have 0.15 to 0.4 of it, and some lie between.", "The hybrid's gaps of these glasses can miss those of real films by about 2 eV either way. Silica's is 9.9 eV against a measured 8.9 (Afanas'ev and Stesmans, 2000), and MgO's barriers on GaN are 2.3 eV for holes and 0.1 for electrons, against a measured 1.2 and 2.8 (Supardan and colleagues, 2019)."], "quench_ps": 13.8, "partly_crystallised": true, "strongest_bragg_peak_of_the_cations": 0.573, "barriers_ev": {"electrons": -0.03, "holes": 1.831}, "r2scan_gap_at_one_k_point_ev": 1.677, "largest_force_left_ev_angstrom": 0.081, "structure_from_learned_potential": {"lattice_angstrom": [[9.228, 5.328, 0.0], [-9.228, 5.328, 0.0], [0.0, 0.0, 47.466]], "sites_fractional": [["Si", 0.9996, 0.498, 0.5768], ["Si", 0.17, 0.8368, 0.5795], ["Si", 0.9927, 0.9957, 0.5778], ["Si", 0.1642, 0.3317, 0.5793], ["Si", 0.3336, 0.668, 0.5796], ["Si", 0.332, 0.1672, 0.5775], ["Si", 0.4964, 0.4983, 0.5786], ["Si", 0.6648, 0.8326, 0.5739], ["Si", 0.5002, 0.9983, 0.5778], ["Si", 0.6685, 0.3392, 0.5783], ["Si", 0.8361, 0.6685, 0.5779], ["Si", 0.8308, 0.168, 0.5778], ["C", 0.1677, 0.6685, 0.5651], ["C", 0.3343, 0.0007, 0.5645], ["C", 0.1629, 0.165, 0.565], ["C", 0.3304, 0.4994, 0.5653], ["C", 0.4976, 0.8319, 0.5636], ["C", 0.4992, 0.3344, 0.5643], ["C", 0.6663, 0.6649, 0.5645], ["C", 0.831, 0.0014, 0.5635], ["C", 0.6653, 0.1685, 0.5646], ["C", 0.8345, 0.5021, 0.5638], ["C", 0.0018, 0.8343, 0.5646], ["C", 0.9996, 0.3314, 0.5641], ["Si", 0.1671, 0.6673, 0.5251], ["Si", 0.3333, 1.0, 0.5248], ["Si", 0.1659, 0.1666, 0.5249], ["Si", 0.3322, 0.4996, 0.5252], ["Si", 0.4993, 0.8328, 0.5241], ["Si", 0.4998, 0.3335, 0.5247], ["Si", 0.6665, 0.666, 0.5243], ["Si", 0.833, 0.0004, 0.5239], ["Si", 0.6663, 0.1673, 0.5248], ["Si", 0.8335, 0.5004, 0.5244], ["Si", 0.0009, 0.8334, 0.5248], ["Si", 0.0002, 0.3329, 0.5245], ["C", 0.1667, 0.5, 0.5111], ["C", 0.3333, 0.8333, 0.5111], ["C", 0.1667, 1.0, 0.5111], ["C", 0.3333, 0.3333, 0.5111], ["C", 0.5, 0.6667, 0.5111], ["C", 0.5, 0.1667, 0.5111], ["C", 0.6667, 0.5, 0.5111], ["C", 0.8333, 0.8333, 0.5111], ["C", 0.6667, 1.0, 0.5111], ["C", 0.8333, 0.3333, 0.5111], ["C", 0.0, 0.6667, 0.5111], ["C", 0.0, 0.1667, 0.5111], ["Si", 0.1667, 0.5, 0.4712], ["Si", 0.3333, 0.8333, 0.4712], ["Si", 0.1667, 1.0, 0.4712], ["Si", 0.3333, 0.3333, 0.4712], ["Si", 0.5, 0.6667, 0.4712], ["Si", 0.5, 0.1667, 0.4712], ["Si", 0.6667, 0.5, 0.4712], ["Si", 0.8333, 0.8333, 0.4712], ["Si", 0.6667, 1.0, 0.4712], ["Si", 0.8333, 0.3333, 0.4712], ["Si", 0.0, 0.6667, 0.4712], ["Si", 0.0, 0.1667, 0.4712], ["C", 0.1667, 0.6667, 0.458], ["C", 0.3333, 0.0, 0.458], ["C", 0.1667, 0.1667, 0.458], ["C", 0.3333, 0.5, 0.458], ["C", 0.5, 0.8333, 0.458], ["C", 0.5, 0.3333, 0.458], ["C", 0.6667, 0.6667, 0.458], ["C", 0.8333, 0.0, 0.458], ["C", 0.6667, 0.1667, 0.458], ["C", 0.8333, 0.5, 0.458], ["C", 0.0, 0.8333, 0.458], ["C", 0.0, 0.3333, 0.458], ["Si", 0.1667, 0.6667, 0.4182], ["Si", 0.3333, 0.0, 0.4182], ["Si", 0.1667, 0.1667, 0.4182], ["Si", 0.3333, 0.5, 0.4182], ["Si", 0.5, 0.8333, 0.4182], ["Si", 0.5, 0.3333, 0.4182], ["Si", 0.6667, 0.6667, 0.4182], ["Si", 0.8333, 0.0, 0.4182], ["Si", 0.6667, 0.1667, 0.4182], ["Si", 0.8333, 0.5, 0.4182], ["Si", 0.0, 0.8333, 0.4182], ["Si", 0.0, 0.3333, 0.4182], ["C", 1.0, 0.5, 0.4051], ["C", 0.1667, 0.8333, 0.4051], ["C", 0.0, 0.0, 0.4051], ["C", 0.1667, 0.3333, 0.4051], ["C", 0.3333, 0.6667, 0.4051], ["C", 0.3333, 0.1667, 0.4051], ["C", 0.5, 0.5, 0.4051], ["C", 0.6667, 0.8333, 0.4051], ["C", 0.5, 1.0, 0.4051], ["C", 0.6667, 0.3333, 0.4051], ["C", 0.8333, 0.6667, 0.4051], ["C", 0.8333, 0.1667, 0.4051], ["Si", 1.0, 0.5, 0.3652], ["Si", 0.1667, 0.8333, 0.3652], ["Si", 0.0, 0.0, 0.3652], ["Si", 0.1667, 0.3333, 0.3652], ["Si", 0.3333, 0.6667, 0.3652], ["Si", 0.3333, 0.1667, 0.3652], ["Si", 0.5, 0.5, 0.3652], ["Si", 0.6667, 0.8333, 0.3652], ["Si", 0.5, 1.0, 0.3652], ["Si", 0.6667, 0.3333, 0.3652], ["Si", 0.8333, 0.6667, 0.3652], ["Si", 0.8333, 0.1667, 0.3652], ["C", 0.1667, 0.6667, 0.3519], ["C", 0.3333, 0.0, 0.3519], ["C", 0.1667, 0.1667, 0.3519], ["C", 0.3333, 0.5, 0.3519], ["C", 0.5, 0.8333, 0.3519], ["C", 0.5, 0.3333, 0.3519], ["C", 0.6667, 0.6667, 0.3519], ["C", 0.8333, 0.0, 0.3519], ["C", 0.6667, 0.1667, 0.3519], ["C", 0.8333, 0.5, 0.3519], ["C", 0.0, 0.8333, 0.3519], ["C", 0.0, 0.3333, 0.3519], ["H", 0.1667, 0.6667, 0.3293], ["H", 0.3333, 0.0, 0.3293], ["H", 0.1667, 0.1667, 0.3293], ["H", 0.3333, 0.5, 0.3293], ["H", 0.5, 0.8333, 0.3293], ["H", 0.5, 0.3333, 0.3293], ["H", 0.6667, 0.6667, 0.3293], ["H", 0.8333, 0.0, 0.3293], ["H", 0.6667, 0.1667, 0.3293], ["H", 0.8333, 0.5, 0.3293], ["H", 0.0, 0.8333, 0.3293], ["H", 0.0, 0.3333, 0.3293], ["Si", 0.0066, 0.505, 0.999], ["Si", 0.1624, 0.8331, 0.0002], ["Si", 0.9968, 0.9977, 0.9998], ["Si", 0.1695, 0.3337, 0.9969], ["Si", 0.3359, 0.6713, 0.9996], ["Si", 0.3327, 0.166, 0.9993], ["Si", 0.5079, 0.4992, 0.9988], ["Si", 0.668, 0.8317, 0.0001], ["Si", 0.4991, 0.0006, 0.9983], ["Si", 0.6721, 0.334, 0.9992], ["Si", 0.8354, 0.6669, 0.0047], ["Si", 0.837, 0.1689, 0.9985], ["C", 0.1691, 0.6695, 0.0135], ["C", 0.333, 0.9996, 0.0127], ["C", 0.166, 0.1667, 0.0123], ["C", 0.3374, 0.5011, 0.0113], ["C", 0.5024, 0.836, 0.0128], ["C", 0.5028, 0.3318, 0.0126], ["C", 0.667, 0.666, 0.0142], ["C", 0.8329, 0.0008, 0.0131], ["C", 0.6679, 0.166, 0.0123], ["C", 0.8369, 0.4995, 0.0135], ["C", 0.0004, 0.8353, 0.0148], ["C", 0.0039, 0.3356, 0.0119], ["Si", 0.1672, 0.667, 0.053], ["Si", 0.3335, 1.0, 0.0526], ["Si", 0.1664, 0.1671, 0.0524], ["Si", 0.3338, 0.4998, 0.052], ["Si", 0.5004, 0.8342, 0.0527], ["Si", 0.5003, 0.3329, 0.0526], ["Si", 0.6664, 0.6664, 0.0536], ["Si", 0.8332, 0.0006, 0.0528], ["Si", 0.6666, 0.1662, 0.0524], ["Si", 0.8339, 0.4996, 0.0533], ["Si", 0.0001, 0.8338, 0.0539], ["Si", 0.0011, 0.3336, 0.0522], ["C", 0.1667, 0.5, 0.0662], ["C", 0.3333, 0.8333, 0.0662], ["C", 0.1667, 1.0, 0.0662], ["C", 0.3333, 0.3333, 0.0662], ["C", 0.5, 0.6667, 0.0662], ["C", 0.5, 0.1667, 0.0662], ["C", 0.6667, 0.5, 0.0662], ["C", 0.8333, 0.8333, 0.0662], ["C", 0.6667, 1.0, 0.0662], ["C", 0.8333, 0.3333, 0.0662], ["C", 0.0, 0.6667, 0.0662], ["C", 0.0, 0.1667, 0.0662], ["Si", 0.1667, 0.5, 0.1061], ["Si", 0.3333, 0.8333, 0.1061], ["Si", 0.1667, 1.0, 0.1061], ["Si", 0.3333, 0.3333, 0.1061], ["Si", 0.5, 0.6667, 0.1061], ["Si", 0.5, 0.1667, 0.1061], ["Si", 0.6667, 0.5, 0.1061], ["Si", 0.8333, 0.8333, 0.1061], ["Si", 0.6667, 1.0, 0.1061], ["Si", 0.8333, 0.3333, 0.1061], ["Si", 0.0, 0.6667, 0.1061], ["Si", 0.0, 0.1667, 0.1061], ["C", 0.1667, 0.6667, 0.1194], ["C", 0.3333, 0.0, 0.1194], ["C", 0.1667, 0.1667, 0.1194], ["C", 0.3333, 0.5, 0.1194], ["C", 0.5, 0.8333, 0.1194], ["C", 0.5, 0.3333, 0.1194], ["C", 0.6667, 0.6667, 0.1194], ["C", 0.8333, 0.0, 0.1194], ["C", 0.6667, 0.1667, 0.1194], ["C", 0.8333, 0.5, 0.1194], ["C", 0.0, 0.8333, 0.1194], ["C", 0.0, 0.3333, 0.1194], ["Si", 0.1667, 0.6667, 0.1591], ["Si", 0.3333, 0.0, 0.1591], ["Si", 0.1667, 0.1667, 0.1591], ["Si", 0.3333, 0.5, 0.1591], ["Si", 0.5, 0.8333, 0.1591], ["Si", 0.5, 0.3333, 0.1591], ["Si", 0.6667, 0.6667, 0.1591], ["Si", 0.8333, 0.0, 0.1591], ["Si", 0.6667, 0.1667, 0.1591], ["Si", 0.8333, 0.5, 0.1591], ["Si", 0.0, 0.8333, 0.1591], ["Si", 0.0, 0.3333, 0.1591], ["C", 1.0, 0.5, 0.1723], ["C", 0.1667, 0.8333, 0.1723], ["C", 0.0, 0.0, 0.1723], ["C", 0.1667, 0.3333, 0.1723], ["C", 0.3333, 0.6667, 0.1723], ["C", 0.3333, 0.1667, 0.1723], ["C", 0.5, 0.5, 0.1723], ["C", 0.6667, 0.8333, 0.1723], ["C", 0.5, 1.0, 0.1723], ["C", 0.6667, 0.3333, 0.1723], ["C", 0.8333, 0.6667, 0.1723], ["C", 0.8333, 0.1667, 0.1723], ["Si", 1.0, 0.5, 0.2122], ["Si", 0.1667, 0.8333, 0.2122], ["Si", 0.0, 0.0, 0.2122], ["Si", 0.1667, 0.3333, 0.2122], ["Si", 0.3333, 0.6667, 0.2122], ["Si", 0.3333, 0.1667, 0.2122], ["Si", 0.5, 0.5, 0.2122], ["Si", 0.6667, 0.8333, 0.2122], ["Si", 0.5, 1.0, 0.2122], ["Si", 0.6667, 0.3333, 0.2122], ["Si", 0.8333, 0.6667, 0.2122], ["Si", 0.8333, 0.1667, 0.2122], ["C", 0.1667, 0.6667, 0.2255], ["C", 0.3333, 0.0, 0.2255], ["C", 0.1667, 0.1667, 0.2255], ["C", 0.3333, 0.5, 0.2255], ["C", 0.5, 0.8333, 0.2255], ["C", 0.5, 0.3333, 0.2255], ["C", 0.6667, 0.6667, 0.2255], ["C", 0.8333, 0.0, 0.2255], ["C", 0.6667, 0.1667, 0.2255], ["C", 0.8333, 0.5, 0.2255], ["C", 0.0, 0.8333, 0.2255], ["C", 0.0, 0.3333, 0.2255], ["H", 0.1667, 0.6667, 0.248], ["H", 0.3333, 0.0, 0.248], ["H", 0.1667, 0.1667, 0.248], ["H", 0.3333, 0.5, 0.248], ["H", 0.5, 0.8333, 0.248], ["H", 0.5, 0.3333, 0.248], ["H", 0.6667, 0.6667, 0.248], ["H", 0.8333, 0.0, 0.248], ["H", 0.6667, 0.1667, 0.248], ["H", 0.8333, 0.5, 0.248], ["H", 0.0, 0.8333, 0.248], ["H", 0.0, 0.3333, 0.248], ["O", 0.4373, 0.5565, 0.8526], ["O", 0.5342, 0.5044, 0.9648], ["La", 0.9174, 0.9117, 0.8624], ["O", 0.8939, 0.3034, 0.7136], ["O", 0.7814, 0.5914, 0.8411], ["O", 0.9602, 0.3611, 0.8795], ["O", 0.9529, 0.9033, 0.9103], ["O", 0.577, 0.7012, 0.6623], ["La", 0.313, 0.0712, 0.8616], ["La", 0.9861, 0.3283, 0.6459], ["O", 0.9958, 0.4849, 0.6108], ["O", 0.5942, 0.2747, 0.7287], ["La", 0.7228, 0.521, 0.7422], ["O", 0.1605, 0.3284, 0.6144], ["La", 0.0852, 0.4547, 0.7863], ["La", 0.6065, 0.5101, 0.8777], ["Ca", 0.7816, 0.0058, 0.8013], ["O", 0.0125, 0.5172, 0.9651], ["O", 0.6145, 0.7034, 0.9069], ["O", 0.8161, 0.4288, 0.7742], ["O", 0.0451, 0.5654, 0.8231], ["O", 0.3837, 0.1653, 0.812], ["La", 0.1397, 0.1148, 0.9303], ["O", 0.9258, 0.1014, 0.6632], ["O", 0.8393, 0.1712, 0.9641], ["La", 0.4158, 0.719, 0.7408], ["O", 0.6723, 0.3541, 0.6123], ["O", 0.341, 0.6801, 0.7867], ["Ca", 0.6742, 0.9877, 0.9398], ["O", 0.1864, 0.1269, 0.7397], ["O", 0.6688, 0.1514, 0.9106], ["O", 0.8068, 0.5331, 0.9085], ["O", 0.8621, 0.5065, 0.6732], ["O", 0.672, 0.1598, 0.8087], ["Ca", 0.0082, 0.652, 0.6375], ["O", 0.3276, 0.1656, 0.6117], ["O", 0.6891, 0.3401, 0.965], ["O", 0.337, 0.6852, 0.9654], ["La", 0.6294, 0.3588, 0.8118], ["La", 0.707, 0.1586, 0.862], ["La", 0.0557, 0.5639, 0.708], ["La", 0.3817, 0.5392, 0.9341], ["O", 0.7259, 0.9537, 0.8499], ["La", 0.1654, 0.1305, 0.7894], ["O", 0.3068, 0.0332, 0.911], ["O", 0.5881, 0.9393, 0.7666], ["Ca", 0.1616, 0.8964, 0.7361], ["O", 0.5867, 0.5169, 0.7794], ["O", 0.9829, 0.9786, 0.9659], ["O", 0.1755, 0.6005, 0.6642], ["Ca", 0.4313, 0.5494, 0.8063], ["O", 0.9653, 0.9817, 0.6115], ["O", 0.0886, 0.8384, 0.851], ["O", 0.9518, 0.9424, 0.809], ["O", 0.4924, 0.9988, 0.9633], ["La", 0.7148, 0.9427, 0.6416], ["O", 0.5403, 0.3295, 0.6702], ["La", 0.3486, 0.8488, 0.6533], ["O", 0.2857, 0.7917, 0.7193], ["La", 0.7377, 0.191, 0.7544], ["La", 0.2769, 0.8208, 0.9329], ["O", 0.4954, 0.5011, 0.6126], ["O", 0.1778, 0.8429, 0.6141], ["O", 0.1769, 0.3322, 0.9622], ["O", 0.1386, 0.8285, 0.9664], ["Ca", 0.4906, 0.7717, 0.8712], ["Ca", 0.5093, 0.1719, 0.6355], ["O", 0.2686, 0.0144, 0.6737], ["La", 0.1402, 0.1019, 0.6445], ["O", 0.123, 0.1423, 0.8691], ["Ca", 0.3472, 0.524, 0.6452], ["La", 0.6677, 0.5447, 0.6474], ["La", 0.8077, 0.7254, 0.9402], ["Ca", 0.0733, 0.2528, 0.7219], ["O", 0.9583, 0.6876, 0.7362], ["O", 0.3755, 0.3492, 0.9061], ["O", 0.8285, 0.1652, 0.612], ["La", 0.511, 0.2385, 0.9311], ["O", 0.9504, 0.1952, 0.7713], ["O", 0.2289, 0.3069, 0.6794], ["O", 0.3463, 0.6815, 0.6136], ["O", 0.2033, 0.3583, 0.8135], ["O", 0.5868, 0.0402, 0.6662], ["Ca", 0.7035, 0.2678, 0.6874], ["La", 0.3663, 0.22, 0.7031], ["O", 0.5022, 0.9856, 0.6119], ["O", 0.2898, 0.6514, 0.9017], ["La", 0.4158, 0.94, 0.8023], ["O", 0.5679, 0.2795, 0.8617], ["O", 0.8388, 0.6711, 0.6122], ["La", 0.8874, 0.3685, 0.9297], ["O", 0.1941, 0.9046, 0.7827], ["O", 0.446, 0.9495, 0.8515], ["Ca", 0.9762, 0.5864, 0.8667], ["O", 0.1939, 0.4919, 0.7388], ["La", 0.9831, 0.7316, 0.8058], ["O", 0.3305, 0.1645, 0.965], ["O", 0.6692, 0.8166, 0.9661], ["La", 0.1869, 0.3812, 0.8633]]}, "structure_after_r2scan": {"lattice_angstrom": [[9.228, 5.328, 0.0], [-9.228, 5.328, 0.0], [0.0, 0.0, 47.466]], "sites_fractional": [["Si", 0.9999, 0.4996, 0.5763], ["Si", 0.1704, 0.8362, 0.5789], ["Si", 0.9932, 0.9947, 0.5782], ["Si", 0.1642, 0.332, 0.5793], ["Si", 0.3327, 0.6663, 0.5791], ["Si", 0.3321, 0.1666, 0.5775], ["Si", 0.4946, 0.4962, 0.5783], ["Si", 0.6645, 0.8315, 0.5689], ["Si", 0.5008, 0.9997, 0.5775], ["Si", 0.6674, 0.3382, 0.5781], ["Si", 0.8372, 0.6679, 0.5779], ["Si", 0.8299, 0.1688, 0.5778], ["C", 0.1682, 0.6685, 0.5647], ["C", 0.3346, 0.0006, 0.5644], ["C", 0.1623, 0.1644, 0.5653], ["C", 0.3305, 0.499, 0.5651], ["C", 0.4977, 0.8318, 0.5636], ["C", 0.4988, 0.334, 0.5641], ["C", 0.666, 0.6641, 0.5647], ["C", 0.8309, 0.001, 0.5638], ["C", 0.6653, 0.1686, 0.5645], ["C", 0.8337, 0.5016, 0.5638], ["C", 0.0015, 0.834, 0.5647], ["C", 0.9992, 0.3315, 0.5643], ["Si", 0.167, 0.667, 0.5249], ["Si", 0.3335, 0.0003, 0.5247], ["Si", 0.166, 0.1663, 0.5251], ["Si", 0.3317, 0.4989, 0.5251], ["Si", 0.4986, 0.8329, 0.5235], ["Si", 0.4993, 0.333, 0.5247], ["Si", 0.6665, 0.6652, 0.5238], ["Si", 0.8336, 0.0011, 0.5235], ["Si", 0.6663, 0.1678, 0.5247], ["Si", 0.8336, 0.5003, 0.5244], ["Si", 0.0013, 0.8334, 0.5249], ["Si", 0.0, 0.333, 0.5246], ["C", 0.1667, 0.5, 0.5111], ["C", 0.3333, 0.8333, 0.5111], ["C", 0.1667, 1.0, 0.5111], ["C", 0.3333, 0.3333, 0.5111], ["C", 0.5, 0.6667, 0.5111], ["C", 0.5, 0.1667, 0.5111], ["C", 0.6667, 0.5, 0.5111], ["C", 0.8333, 0.8333, 0.5111], ["C", 0.6667, 1.0, 0.5111], ["C", 0.8333, 0.3333, 0.5111], ["C", 0.0, 0.6667, 0.5111], ["C", 0.0, 0.1667, 0.5111], ["Si", 0.1667, 0.5, 0.4712], ["Si", 0.3333, 0.8333, 0.4712], ["Si", 0.1667, 1.0, 0.4712], ["Si", 0.3333, 0.3333, 0.4712], ["Si", 0.5, 0.6667, 0.4712], ["Si", 0.5, 0.1667, 0.4712], ["Si", 0.6667, 0.5, 0.4712], ["Si", 0.8333, 0.8333, 0.4712], ["Si", 0.6667, 1.0, 0.4712], ["Si", 0.8333, 0.3333, 0.4712], ["Si", 0.0, 0.6667, 0.4712], ["Si", 0.0, 0.1667, 0.4712], ["C", 0.1667, 0.6667, 0.458], ["C", 0.3333, 0.0, 0.458], ["C", 0.1667, 0.1667, 0.458], ["C", 0.3333, 0.5, 0.458], ["C", 0.5, 0.8333, 0.458], ["C", 0.5, 0.3333, 0.458], ["C", 0.6667, 0.6667, 0.458], ["C", 0.8333, 0.0, 0.458], ["C", 0.6667, 0.1667, 0.458], ["C", 0.8333, 0.5, 0.458], ["C", 0.0, 0.8333, 0.458], ["C", 0.0, 0.3333, 0.458], ["Si", 0.1667, 0.6667, 0.4182], ["Si", 0.3333, 0.0, 0.4182], ["Si", 0.1667, 0.1667, 0.4182], ["Si", 0.3333, 0.5, 0.4182], ["Si", 0.5, 0.8333, 0.4182], ["Si", 0.5, 0.3333, 0.4182], ["Si", 0.6667, 0.6667, 0.4182], ["Si", 0.8333, 0.0, 0.4182], ["Si", 0.6667, 0.1667, 0.4182], ["Si", 0.8333, 0.5, 0.4182], ["Si", 0.0, 0.8333, 0.4182], ["Si", 0.0, 0.3333, 0.4182], ["C", 1.0, 0.5, 0.4051], ["C", 0.1667, 0.8333, 0.4051], ["C", 0.0, 0.0, 0.4051], ["C", 0.1667, 0.3333, 0.4051], ["C", 0.3333, 0.6667, 0.4051], ["C", 0.3333, 0.1667, 0.4051], ["C", 0.5, 0.5, 0.4051], ["C", 0.6667, 0.8333, 0.4051], ["C", 0.5, 1.0, 0.4051], ["C", 0.6667, 0.3333, 0.4051], ["C", 0.8333, 0.6667, 0.4051], ["C", 0.8333, 0.1667, 0.4051], ["Si", 1.0, 0.5, 0.3652], ["Si", 0.1667, 0.8333, 0.3652], ["Si", 0.0, 0.0, 0.3652], ["Si", 0.1667, 0.3333, 0.3652], ["Si", 0.3333, 0.6667, 0.3652], ["Si", 0.3333, 0.1667, 0.3652], ["Si", 0.5, 0.5, 0.3652], ["Si", 0.6667, 0.8333, 0.3652], ["Si", 0.5, 1.0, 0.3652], ["Si", 0.6667, 0.3333, 0.3652], ["Si", 0.8333, 0.6667, 0.3652], ["Si", 0.8333, 0.1667, 0.3652], ["C", 0.1667, 0.6667, 0.3519], ["C", 0.3333, 0.0, 0.3519], ["C", 0.1667, 0.1667, 0.3519], ["C", 0.3333, 0.5, 0.3519], ["C", 0.5, 0.8333, 0.3519], ["C", 0.5, 0.3333, 0.3519], ["C", 0.6667, 0.6667, 0.3519], ["C", 0.8333, 0.0, 0.3519], ["C", 0.6667, 0.1667, 0.3519], ["C", 0.8333, 0.5, 0.3519], ["C", 0.0, 0.8333, 0.3519], ["C", 0.0, 0.3333, 0.3519], ["H", 0.1667, 0.6667, 0.3293], ["H", 0.3333, 0.0, 0.3293], ["H", 0.1667, 0.1667, 0.3293], ["H", 0.3333, 0.5, 0.3293], ["H", 0.5, 0.8333, 0.3293], ["H", 0.5, 0.3333, 0.3293], ["H", 0.6667, 0.6667, 0.3293], ["H", 0.8333, 0.0, 0.3293], ["H", 0.6667, 0.1667, 0.3293], ["H", 0.8333, 0.5, 0.3293], ["H", 0.0, 0.8333, 0.3293], ["H", 0.0, 0.3333, 0.3293], ["Si", 0.007, 0.504, 0.9989], ["Si", 0.1622, 0.8309, 0.0004], ["Si", 0.9954, 0.9967, 0.0003], ["Si", 0.1675, 0.3315, 0.9973], ["Si", 0.3348, 0.669, 0.0], ["Si", 0.3302, 0.164, 0.9996], ["Si", 0.5068, 0.4987, 0.9989], ["Si", 0.6664, 0.8338, 0.0004], ["Si", 0.4982, 0.9987, 0.9978], ["Si", 0.6677, 0.3313, 0.9988], ["Si", 0.8348, 0.6655, 0.0097], ["Si", 0.8361, 0.1691, 0.9983], ["C", 0.1682, 0.6678, 0.0136], ["C", 0.332, 0.9983, 0.0125], ["C", 0.1644, 0.165, 0.0126], ["C", 0.3366, 0.4995, 0.0114], ["C", 0.5008, 0.8347, 0.013], ["C", 0.5008, 0.3311, 0.0125], ["C", 0.6675, 0.6667, 0.0141], ["C", 0.8323, 0.0012, 0.0132], ["C", 0.6668, 0.1653, 0.012], ["C", 0.8351, 0.4978, 0.013], ["C", 0.9998, 0.8338, 0.015], ["C", 0.0029, 0.335, 0.012], ["Si", 0.1675, 0.6667, 0.0529], ["Si", 0.3338, 0.9995, 0.0524], ["Si", 0.166, 0.167, 0.0524], ["Si", 0.3333, 0.499, 0.052], ["Si", 0.5002, 0.8346, 0.0527], ["Si", 0.4995, 0.3321, 0.0524], ["Si", 0.6659, 0.6667, 0.0541], ["Si", 0.833, 0.0012, 0.0527], ["Si", 0.6659, 0.1655, 0.0521], ["Si", 0.8336, 0.4984, 0.0538], ["Si", 0.0008, 0.8344, 0.0545], ["Si", 0.0012, 0.3336, 0.0521], ["C", 0.1667, 0.5, 0.0662], ["C", 0.3333, 0.8333, 0.0662], ["C", 0.1667, 1.0, 0.0662], ["C", 0.3333, 0.3333, 0.0662], ["C", 0.5, 0.6667, 0.0662], ["C", 0.5, 0.1667, 0.0662], ["C", 0.6667, 0.5, 0.0662], ["C", 0.8333, 0.8333, 0.0662], ["C", 0.6667, 1.0, 0.0662], ["C", 0.8333, 0.3333, 0.0662], ["C", 0.0, 0.6667, 0.0662], ["C", 0.0, 0.1667, 0.0662], ["Si", 0.1667, 0.5, 0.1061], ["Si", 0.3333, 0.8333, 0.1061], ["Si", 0.1667, 1.0, 0.1061], ["Si", 0.3333, 0.3333, 0.1061], ["Si", 0.5, 0.6667, 0.1061], ["Si", 0.5, 0.1667, 0.1061], ["Si", 0.6667, 0.5, 0.1061], ["Si", 0.8333, 0.8333, 0.1061], ["Si", 0.6667, 1.0, 0.1061], ["Si", 0.8333, 0.3333, 0.1061], ["Si", 0.0, 0.6667, 0.1061], ["Si", 0.0, 0.1667, 0.1061], ["C", 0.1667, 0.6667, 0.1194], ["C", 0.3333, 0.0, 0.1194], ["C", 0.1667, 0.1667, 0.1194], ["C", 0.3333, 0.5, 0.1194], ["C", 0.5, 0.8333, 0.1194], ["C", 0.5, 0.3333, 0.1194], ["C", 0.6667, 0.6667, 0.1194], ["C", 0.8333, 0.0, 0.1194], ["C", 0.6667, 0.1667, 0.1194], ["C", 0.8333, 0.5, 0.1194], ["C", 0.0, 0.8333, 0.1194], ["C", 0.0, 0.3333, 0.1194], ["Si", 0.1667, 0.6667, 0.1591], ["Si", 0.3333, 0.0, 0.1591], ["Si", 0.1667, 0.1667, 0.1591], ["Si", 0.3333, 0.5, 0.1591], ["Si", 0.5, 0.8333, 0.1591], ["Si", 0.5, 0.3333, 0.1591], ["Si", 0.6667, 0.6667, 0.1591], ["Si", 0.8333, 0.0, 0.1591], ["Si", 0.6667, 0.1667, 0.1591], ["Si", 0.8333, 0.5, 0.1591], ["Si", 0.0, 0.8333, 0.1591], ["Si", 0.0, 0.3333, 0.1591], ["C", 1.0, 0.5, 0.1723], ["C", 0.1667, 0.8333, 0.1723], ["C", 0.0, 0.0, 0.1723], ["C", 0.1667, 0.3333, 0.1723], ["C", 0.3333, 0.6667, 0.1723], ["C", 0.3333, 0.1667, 0.1723], ["C", 0.5, 0.5, 0.1723], ["C", 0.6667, 0.8333, 0.1723], ["C", 0.5, 1.0, 0.1723], ["C", 0.6667, 0.3333, 0.1723], ["C", 0.8333, 0.6667, 0.1723], ["C", 0.8333, 0.1667, 0.1723], ["Si", 1.0, 0.5, 0.2122], ["Si", 0.1667, 0.8333, 0.2122], ["Si", 0.0, 0.0, 0.2122], ["Si", 0.1667, 0.3333, 0.2122], ["Si", 0.3333, 0.6667, 0.2122], ["Si", 0.3333, 0.1667, 0.2122], ["Si", 0.5, 0.5, 0.2122], ["Si", 0.6667, 0.8333, 0.2122], ["Si", 0.5, 1.0, 0.2122], ["Si", 0.6667, 0.3333, 0.2122], ["Si", 0.8333, 0.6667, 0.2122], ["Si", 0.8333, 0.1667, 0.2122], ["C", 0.1667, 0.6667, 0.2255], ["C", 0.3333, 0.0, 0.2255], ["C", 0.1667, 0.1667, 0.2255], ["C", 0.3333, 0.5, 0.2255], ["C", 0.5, 0.8333, 0.2255], ["C", 0.5, 0.3333, 0.2255], ["C", 0.6667, 0.6667, 0.2255], ["C", 0.8333, 0.0, 0.2255], ["C", 0.6667, 0.1667, 0.2255], ["C", 0.8333, 0.5, 0.2255], ["C", 0.0, 0.8333, 0.2255], ["C", 0.0, 0.3333, 0.2255], ["H", 0.1667, 0.6667, 0.248], ["H", 0.3333, 0.0, 0.248], ["H", 0.1667, 0.1667, 0.248], ["H", 0.3333, 0.5, 0.248], ["H", 0.5, 0.8333, 0.248], ["H", 0.5, 0.3333, 0.248], ["H", 0.6667, 0.6667, 0.248], ["H", 0.8333, 0.0, 0.248], ["H", 0.6667, 0.1667, 0.248], ["H", 0.8333, 0.5, 0.248], ["H", 0.0, 0.8333, 0.248], ["H", 0.0, 0.3333, 0.248], ["O", 0.4266, 0.5471, 0.8529], ["O", 0.5394, 0.5126, 0.9651], ["La", 0.9013, 0.9116, 0.8644], ["O", 0.8903, 0.3016, 0.7169], ["O", 0.7636, 0.5647, 0.8415], ["O", 0.9473, 0.3528, 0.8804], ["O", 0.8908, 0.937, 0.9133], ["O", 0.5848, 0.702, 0.6606], ["La", 0.2952, 0.0581, 0.8621], ["La", 0.9789, 0.3363, 0.6448], ["O", 0.9991, 0.4943, 0.6103], ["O", 0.5899, 0.2663, 0.7304], ["La", 0.7115, 0.5121, 0.7431], ["O", 0.1615, 0.3308, 0.6144], ["La", 0.0784, 0.4515, 0.7861], ["La", 0.5927, 0.4962, 0.8785], ["Ca", 0.7632, 0.9894, 0.8021], ["O", 0.0112, 0.5157, 0.9649], ["O", 0.6006, 0.6865, 0.9074], ["O", 0.811, 0.4309, 0.776], ["O", 0.0448, 0.5618, 0.8243], ["O", 0.3644, 0.1521, 0.8125], ["La", 0.1287, 0.1154, 0.9312], ["O", 0.9269, 0.1093, 0.6658], ["O", 0.8413, 0.1741, 0.9638], ["La", 0.4082, 0.7168, 0.7414], ["O", 0.6689, 0.35, 0.6121], ["O", 0.3318, 0.6745, 0.7875], ["Ca", 0.6967, 0.9903, 0.9373], ["O", 0.1752, 0.1179, 0.7398], ["O", 0.6617, 0.1454, 0.9109], ["O", 0.8082, 0.5459, 0.9087], ["O", 0.8687, 0.4775, 0.6691], ["O", 0.6583, 0.1512, 0.8094], ["Ca", 0.0095, 0.6578, 0.6376], ["O", 0.3301, 0.1662, 0.6116], ["O", 0.6823, 0.3388, 0.9645], ["O", 0.3339, 0.6782, 0.9658], ["La", 0.61, 0.3459, 0.8122], ["La", 0.6917, 0.148, 0.8622], ["La", 0.0538, 0.5581, 0.7077], ["La", 0.3733, 0.5282, 0.9348], ["O", 0.7065, 0.9405, 0.8499], ["La", 0.1449, 0.1203, 0.7897], ["O", 0.2799, 0.0159, 0.9118], ["O", 0.5791, 0.9328, 0.7669], ["Ca", 0.1409, 0.8843, 0.737], ["O", 0.5792, 0.5119, 0.7805], ["O", 0.98, 0.9703, 0.9667], ["O", 0.1819, 0.6027, 0.6641], ["Ca", 0.4221, 0.544, 0.8066], ["O", 0.9624, 0.9814, 0.612], ["O", 0.0625, 0.8259, 0.8539], ["O", 0.9338, 0.9299, 0.8104], ["O", 0.4913, 0.9948, 0.9628], ["La", 0.7228, 0.9471, 0.6438], ["O", 0.5455, 0.3254, 0.6718], ["La", 0.3484, 0.8466, 0.6513], ["O", 0.2727, 0.7881, 0.721], ["La", 0.7337, 0.187, 0.7566], ["La", 0.2715, 0.8091, 0.9341], ["O", 0.4953, 0.4993, 0.6124], ["O", 0.1787, 0.8407, 0.6134], ["O", 0.173, 0.3269, 0.9627], ["O", 0.1329, 0.8222, 0.9668], ["Ca", 0.4756, 0.7601, 0.8715], ["Ca", 0.5082, 0.1687, 0.6361], ["O", 0.2705, 0.0159, 0.6712], ["La", 0.1442, 0.1124, 0.644], ["O", 0.1106, 0.1373, 0.8698], ["Ca", 0.3481, 0.5247, 0.6448], ["La", 0.6647, 0.5344, 0.6465], ["La", 0.7917, 0.7272, 0.9397], ["Ca", 0.0698, 0.2452, 0.7195], ["O", 0.941, 0.6761, 0.7309], ["O", 0.3675, 0.3367, 0.9079], ["O", 0.8263, 0.1628, 0.612], ["La", 0.4969, 0.2161, 0.9312], ["O", 0.9417, 0.1844, 0.774], ["O", 0.2369, 0.3023, 0.6803], ["O", 0.3484, 0.681, 0.613], ["O", 0.194, 0.3536, 0.8132], ["O", 0.5876, 0.0358, 0.6666], ["Ca", 0.7026, 0.2568, 0.6891], ["La", 0.3645, 0.2065, 0.704], ["O", 0.5046, 0.9861, 0.6115], ["O", 0.2781, 0.6384, 0.9022], ["La", 0.398, 0.9274, 0.8023], ["O", 0.5483, 0.2626, 0.8633], ["O", 0.8379, 0.669, 0.6122], ["La", 0.8766, 0.3698, 0.93], ["O", 0.1711, 0.8865, 0.7834], ["O", 0.4274, 0.9356, 0.8514], ["Ca", 0.9655, 0.579, 0.8675], ["O", 0.1911, 0.4867, 0.7385], ["La", 0.9635, 0.7181, 0.8081], ["O", 0.3244, 0.1625, 0.9653], ["O", 0.664, 0.8185, 0.9665], ["La", 0.1714, 0.3763, 0.8628]]}, "definitions": "The barrier for holes is the channel's valence edge less the insulator's, and that for electrons is the insulator's conduction edge less the channel's. By our own rule, the glass's valence edge passes over one filled level for every 20 anions, which in oxides usually puts it 0.2 to 0.7 eV under the highest, and with nitrogen can put it further. Its conduction edge passes over up to as many empty levels that are spread over fewer than ten atoms.", "run_times": ["r²SCAN and HSE06 on the channel's crystal (8 atoms): 8 s on 16 vCPUs (Intel Xeon).", "melt, quench and vibrations of the glass with PET-MAD, 6 runs (94 atoms): 1,163 to 2,725 s each on 4 vCPUs (AMD EPYC, Intel Xeon).", "r²SCAN relaxation of the glass in the DFT code, 6 runs (94 atoms): 136 to 873 s each on 16 vCPUs (AMD EPYC, Intel Xeon).", "levels of the glass in the DFT code, once with HSE06 and twice with dielectric-dependent PBE0, 6 runs (94 atoms): 455 to 808 s each on 16 vCPUs (AMD EPYC, Intel Xeon).", "melt and quench of the insulator on the channel with PET-MAD, 10 runs (267 atoms): 797 to 1,412 s each on 16 vCPUs (AMD EPYC, Intel Xeon).", "r²SCAN relaxation of the stack in the DFT code, 10 runs (363 atoms): 233 to 572 s each on 16 vCPUs (AMD EPYC, Intel Xeon)."]}